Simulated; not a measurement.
{"material": "amorphous SiO₂/largely crystalline HfO₂ with an oxide layer of 75% Dy and 25% Sn", "family": "dipole layers between amorphous silica and largely crystalline hafnia", "design": {"dopant": "Dy", "codopant": "Sn", "share": 25}, "added_cations_1e14_per_cm2": {"Dy": 5.44, "Sn": 1.81}, "method": "Learned potentials made this structure. NEP89 quenched the two films, and PET-MAD relaxed them, and then, with every mass set to 25 u, melted the middle of the stack at 5000 K, held it at 3200 K for 4.5 ps, cooled it to 1400 K in 9 ps and then to 100 K, and relaxed it. r²SCAN in our DFT code at 500 eV (PAW, Γ point, dipole correction) then relaxed it for up to 12 steps, towards 0.12 eV/Å. Atoms tagged 0 stayed where the potentials put them, and those tagged 2 moved as one body. The undoped stacks' and crystalline oxides' values were calculated beforehand in our DFT code, with the same PAW files. A threshold shift is the vacuum step of a blank, which is the same stack with a layer of HfO₂, less this stack's. The learned potential is poor for open 4f shells, so it melted Y in place of Dy, and only the DFT relaxation tells the two apart. There Dy is trivalent, with its 4f electrons held in the core, so their levels are left out of the gap.", "check_against_measurements": "This method missed its check: for six elements, differences between mean shifts were 0.32 V off, where 0.25 was allowed and predicting no change gives 0.44. That supports a large change's direction, and not its size. The other quantities are unchecked. Measured with Dy alone, in other stacks: about −0.25 V from a 1 nm cap, of which an unknown share reached the interface (Van Elshocht et al., Journal of Vacuum Science and Technology B 27, 209, 2009). No measured shift was compared for Sn.", "limits": "There is no silicon channel, gate metal or fixed charge, and the layer was put at the interface by hand. The potentials have no explicit long-range electrostatics. PET-MAD's energies favour large dipoles more than r²SCAN's do, so it probably exaggerates differences between layers. The slab's free faces can set its gap. The melt's height is fixed by an assumed volume for each oxide, which the added thickness mostly repeats.", "note": "This is one small glass. Its step scatters from glass to glass by 0.6 to 1.2 V, depending on the layer, so only the mean of many is a prediction. A state's shares are as our DFT code divides it among the atoms, and another division would give other shares.", "caution": "Some of these results are doubtful; see the notes after them.", "zero_of_the_shifts": "The blank only adds HfO₂ to HfO₂, which should shift nothing, yet its vacuum step lies 0.26 ± 0.05 V from that of the stack with no layer, for an unknown cause. So the zero of these shifts is unsure by about that much, and those from the blank were mostly more negative than the measured ones. This layer's mean shift is negative from the blank and positive from the stack with no layer, so the calculation doesn't show which way it moves a threshold.", "threshold_shift_of_all_cells_V": {"mean": -0.245, "standard_error": 0.073, "cells": 123, "mean_from_the_stack_with_no_layer": 0.01}, "r2SCAN": {"vacuum_step_hafnia_less_silica_eV": -1.383, "slab_gap_eV": 3.296, "highest_filled_state_shares": {"O": 0.95, "Si": 0.03, "Hf": 0.0, "Sn": 0.0, "Dy": 0.02}, "lowest_empty_state_shares": {"O": 0.59, "Si": 0.02, "Hf": 0.04, "Sn": 0.33, "Dy": 0.03}, "threshold_shift_V": 0.417, "largest_force_left_eV_per_angstrom": 0.12, "dopants": {"Dy": {"effective_coordination_number": 5.53, "oxygen_bond_angstrom": 2.251, "share_of_its_oxygens_on_Si": 0.31, "share_of_its_oxygens_on_Hf": 0.62}, "Sn": {"effective_coordination_number": 4.63, "oxygen_bond_angstrom": 2.0, "share_of_its_oxygens_on_Si": 0.11, "share_of_its_oxygens_on_Hf": 0.67}}, "Si_O_Si_bridges": 43, "oxygens_on_one_Si": 10, "O_O_bonds": 0}, "HSE06_on_that_structure": {"vacuum_step_hafnia_less_silica_eV": -1.479, "slab_gap_eV": 4.384}, "structure_from_the_learned_potentials": {"cell_angstrom": [10.5, 10.5, 29.0], "elements": "O Si Si Si O O O Si O O O O O O O Si O O Si Si O O Si O O Si O O Si O Si O Si O Si O O O Si O O O O O Si Si O O O Si O O O O Si O O Si O O O O O Si O Si O Si Si Si O O O O Hf O O O Hf Hf O Hf O Hf Hf O O Hf O O O O Hf O O O O Hf Hf O O O Hf O O Hf O O O O Hf O Hf Hf O O Hf Hf Hf O O O O O O O O O Hf O O Hf Hf Hf Hf O O O O Hf O O O O O O O O Sn O O Dy O Dy O Dy O O Dy Sn O Dy Dy O O", "tags": "000101011001010100111011011100010111100000010000100101010111101011000101121212111112222212121112122222221121222112121211212212111121221211222111111111111111111111111", "positions_angstrom": [[7.743, 0.365, 5.453], [9.655, 6.299, 8.072], [7.18, 1.645, 6.328], [8.57, 5.902, 10.756], [1.966, 5.513, 5.655], [2.674, 3.822, 9.612], [10.245, 7.582, 7.287], [2.722, 9.927, 10.18], [10.386, 2.293, 10.502], [6.762, 8.245, 5.259], [7.498, 1.3, 7.906], [1.379, 0.154, 10.778], [8.402, 5.485, 7.421], [3.912, 0.48, 10.471], [0.429, 5.288, 7.994], [8.806, 1.826, 13.169], [3.124, 0.401, 6.68], [3.268, 7.054, 7.418], [2.848, 8.905, 12.859], [2.293, 4.163, 11.132], [4.859, 7.824, 15.628], [9.973, 4.476, 5.702], [3.662, 6.111, 12.955], [6.975, 6.259, 10.687], [5.882, 6.712, 7.246], [0.69, 0.077, 14.438], [7.817, 2.342, 14.321], [6.996, 10.138, 10.04], [1.796, 0.036, 7.55], [5.55, 1.588, 6.129], [4.544, 6.226, 8.004], [2.891, 8.697, 11.246], [3.195, 3.532, 8.096], [9.303, 6.741, 9.581], [9.946, 3.628, 11.222], [8.418, 8.944, 11.907], [9.438, 3.302, 12.754], [1.057, 1.199, 8.444], [6.973, 10.341, 8.455], [4.412, 6.795, 5.119], [4.245, 4.676, 7.622], [9.366, 8.758, 5.267], [4.045, 2.17, 8.205], [2.99, 5.525, 11.622], [7.913, 9.271, 5.848], [8.308, 4.665, 6.024], [7.144, 5.593, 5.22], [2.264, 9.379, 8.595], [2.73, 2.97, 12.163], [2.872, 6.86, 5.84], [5.365, 10.351, 8.097], [8.928, 6.154, 12.295], [7.734, 9.245, 7.497], [4.691, 6.296, 9.603], [6.051, 6.814, 5.634], [9.47, 10.497, 9.888], [7.751, 3.126, 5.998], [8.31, 10.22, 11.01], [4.171, 9.692, 13.407], [2.877, 7.406, 13.478], [1.51, 9.624, 13.422], [1.903, 3.441, 7.084], [8.76, 4.324, 10.396], [0.908, 4.65, 6.561], [0.738, 4.56, 11.313], [5.471, 5.612, 10.852], [0.64, 10.018, 6.578], [0.274, 8.526, 6.087], [4.538, 0.976, 7.247], [0.309, 0.9, 9.862], [1.712, 7.989, 5.449], [8.04, 1.101, 11.931], [8.575, 2.668, 18.96], [2.243, 5.776, 22.059], [10.433, 2.158, 19.595], [10.216, 2.281, 21.853], [5.138, 6.501, 12.274], [2.244, 9.277, 22.062], [4.763, 2.348, 19.798], [4.783, 5.672, 19.668], [6.107, 0.595, 20.276], [10.233, 5.894, 19.754], [1.098, 9.082, 18.082], [3.71, 9.275, 23.46], [6.374, 0.532, 22.358], [7.489, 2.284, 22.06], [4.962, 5.782, 21.876], [6.374, 7.53, 22.358], [3.75, 3.29, 16.492], [5.005, 0.529, 23.832], [6.124, 5.8, 18.028], [7.82, 4.032, 23.876], [10.438, 9.326, 19.687], [3.587, 3.951, 19.466], [0.549, 4.046, 20.175], [7.487, 9.282, 22.063], [3.51, 5.917, 17.724], [3.71, 2.275, 23.46], [8.966, 2.28, 23.44], [10.259, 7.531, 23.807], [7.818, 0.533, 23.875], [10.215, 5.78, 21.853], [3.708, 5.776, 23.458], [4.961, 9.281, 21.876], [9.063, 7.844, 19.683], [8.097, 4.312, 14.871], [2.562, 7.525, 23.876], [9.435, 0.276, 18.796], [2.562, 4.026, 23.876], [5.005, 7.527, 23.833], [1.13, 0.526, 22.341], [6.392, 9.184, 18.457], [2.354, 7.475, 18.496], [1.13, 4.025, 22.338], [3.744, 0.694, 19.331], [2.561, 0.525, 23.881], [7.445, 4.061, 18.077], [8.966, 5.779, 23.44], [2.13, 4.181, 17.58], [8.256, 7.975, 16.88], [10.26, 4.027, 23.809], [8.43, 5.519, 19.063], [10.257, 0.53, 23.808], [5.005, 4.029, 23.834], [6.154, 7.39, 20.231], [4.962, 2.282, 21.877], [1.399, 4.202, 15.822], [4.366, 0.444, 16.334], [4.802, 9.286, 19.661], [3.676, 7.399, 19.992], [2.244, 2.274, 22.062], [7.446, 7.403, 18.605], [1.129, 7.527, 22.338], [8.965, 9.28, 23.44], [5.211, 9.575, 15.094], [7.488, 5.781, 22.061], [8.825, 4.386, 16.628], [6.132, 4.061, 20.159], [7.82, 7.53, 23.875], [6.374, 4.031, 22.359], [10.215, 9.28, 21.853], [4.784, 2.092, 14.057], [0.98, 0.525, 20.278], [1.698, 1.021, 15.273], [1.316, 2.341, 18.152], [3.829, 5.07, 14.162], [3.628, 8.97, 18.029], [5.38, 4.034, 11.082], [5.383, 2.145, 15.999], [7.04, 0.415, 16.273], [0.978, 5.855, 18.186], [5.023, 5.733, 15.956], [6.454, 3.851, 16.047], [7.252, 7.399, 12.877], [7.063, 9.135, 14.302], [2.438, 0.352, 17.529], [5.959, 2.38, 18.068], [7.032, 5.907, 14.556], [7.373, 0.679, 18.517], [8.385, 9.502, 15.72], [10.299, 9.652, 15.453], [2.624, 3.064, 14.516], [4.696, 2.026, 11.777], [1.042, 7.509, 20.208], [10.06, 0.925, 13.619]]}, "structure_after_r2SCAN": {"cell_angstrom": [10.5, 10.5, 29.0], "elements": "O Si Si Si O O O Si O O O O O O O Si O O Si Si O O Si O O Si O O Si O Si O Si O Si O O O Si O O O O O Si Si O O O Si O O O O Si O O Si O O O O O Si O Si O Si Si Si O O O O Hf O O O Hf Hf O Hf O Hf Hf O O Hf O O O O Hf O O O O Hf Hf O O O Hf O O Hf O O O O Hf O Hf Hf O O Hf Hf Hf O O O O O O O O O Hf O O Hf Hf Hf Hf O O O O Hf O O O O O O O O Sn O O Dy O Dy O Dy O O Dy Sn O Dy Dy O O", "tags": "000101011001010100111011011100010111100000010000100101010111101011000101121212111112222212121112122222221121222112121211212212111121221211222111111111111111111111111", "positions_angstrom": [[7.743, 0.365, 5.453], [9.655, 6.299, 8.072], [7.18, 1.645, 6.328], [8.589, 5.831, 10.705], [1.966, 5.513, 5.655], [2.627, 3.796, 9.585], [10.245, 7.582, 7.287], [2.74, 9.883, 10.168], [10.275, 2.164, 10.505], [6.762, 8.245, 5.259], [7.498, 1.3, 7.906], [1.418, 0.138, 10.775], [8.402, 5.485, 7.421], [3.946, 0.411, 10.429], [0.429, 5.288, 7.994], [8.909, 1.652, 13.119], [3.124, 0.401, 6.68], [3.268, 7.054, 7.418], [2.928, 8.788, 12.809], [2.285, 4.065, 11.12], [4.986, 7.59, 15.506], [9.973, 4.476, 5.702], [3.665, 5.995, 12.9], [6.991, 6.17, 10.624], [5.882, 6.712, 7.246], [0.812, 0.029, 14.336], [7.985, 2.046, 14.363], [7.023, 10.1, 10.028], [1.796, 0.036, 7.55], [5.55, 1.588, 6.129], [4.544, 6.226, 8.004], [2.93, 8.623, 11.193], [3.195, 3.532, 8.096], [9.322, 6.727, 9.582], [9.896, 3.537, 11.178], [8.451, 8.701, 11.768], [9.262, 3.227, 12.676], [1.057, 1.199, 8.444], [6.973, 10.341, 8.455], [4.412, 6.795, 5.119], [4.245, 4.676, 7.622], [9.366, 8.758, 5.267], [4.045, 2.17, 8.205], [2.946, 5.451, 11.577], [7.913, 9.271, 5.848], [8.308, 4.665, 6.024], [7.144, 5.593, 5.22], [2.264, 9.379, 8.595], [2.807, 2.865, 12.088], [2.872, 6.86, 5.84], [5.365, 10.351, 8.097], [8.923, 5.983, 12.259], [7.734, 9.245, 7.497], [4.68, 6.305, 9.596], [6.051, 6.814, 5.634], [9.532, 10.327, 9.838], [7.751, 3.126, 5.998], [8.368, 10.03, 10.953], [4.275, 9.514, 13.368], [2.901, 7.293, 13.433], [1.607, 9.525, 13.364], [1.903, 3.441, 7.084], [8.798, 4.273, 10.276], [0.908, 4.65, 6.561], [0.726, 4.385, 11.38], [5.481, 5.551, 10.781], [0.64, 10.018, 6.578], [0.274, 8.526, 6.087], [4.538, 0.976, 7.247], [0.312, 0.817, 9.848], [1.712, 7.989, 5.449], [8.147, 0.854, 11.947], [8.789, 2.474, 18.69], [2.46, 5.573, 21.85], [10.617, 1.957, 19.408], [10.433, 2.078, 21.644], [5.135, 6.388, 12.212], [2.461, 9.073, 21.853], [4.968, 2.155, 19.607], [4.989, 5.475, 19.478], [6.323, 0.392, 20.07], [10.427, 5.71, 19.549], [1.275, 8.877, 17.874], [3.926, 9.072, 23.251], [6.591, 0.329, 22.149], [7.706, 2.08, 21.851], [5.178, 5.578, 21.666], [6.591, 7.327, 22.149], [3.932, 3.171, 16.344], [5.221, 0.326, 23.623], [6.319, 5.599, 17.832], [8.037, 3.829, 23.667], [10.628, 9.123, 19.484], [3.788, 3.75, 19.317], [0.755, 3.852, 19.953], [7.703, 9.078, 21.854], [3.706, 5.708, 17.602], [3.926, 2.072, 23.251], [9.183, 2.077, 23.231], [10.475, 7.327, 23.598], [8.035, 0.33, 23.666], [10.432, 5.576, 21.644], [3.925, 5.572, 23.248], [5.178, 9.078, 21.668], [9.268, 7.628, 19.474], [8.203, 4.133, 14.628], [2.778, 7.322, 23.667], [9.61, 0.078, 18.64], [2.778, 3.822, 23.666], [5.222, 7.324, 23.624], [1.346, 0.322, 22.132], [6.589, 8.97, 18.254], [2.562, 7.292, 18.309], [1.346, 3.822, 22.129], [3.95, 0.497, 19.167], [2.778, 0.322, 23.672], [7.648, 3.868, 17.838], [9.183, 5.576, 23.231], [2.295, 3.999, 17.457], [8.468, 7.743, 16.664], [10.477, 3.824, 23.6], [8.642, 5.31, 18.834], [10.474, 0.327, 23.599], [5.222, 3.826, 23.625], [6.373, 7.184, 20.026], [5.179, 2.079, 21.668], [1.529, 4.006, 15.723], [4.448, 0.311, 16.18], [5.01, 9.093, 19.464], [3.886, 7.219, 19.807], [2.461, 2.071, 21.853], [7.65, 7.182, 18.398], [1.346, 7.323, 22.129], [9.182, 9.076, 23.231], [5.319, 9.366, 15.05], [7.705, 5.578, 21.852], [8.972, 4.276, 16.353], [6.34, 3.861, 19.962], [8.036, 7.327, 23.666], [6.591, 3.828, 22.15], [10.431, 9.077, 21.644], [4.899, 1.986, 13.901], [1.194, 0.315, 20.058], [1.838, 0.901, 15.214], [1.51, 2.14, 17.99], [3.856, 4.922, 14.062], [3.821, 8.791, 17.84], [5.394, 3.973, 10.969], [5.52, 1.961, 15.829], [7.071, 0.16, 16.126], [1.162, 5.693, 17.991], [5.151, 5.478, 15.803], [6.607, 3.639, 15.862], [7.224, 7.224, 12.815], [7.136, 8.952, 14.168], [2.571, 0.172, 17.409], [6.145, 2.191, 17.877], [7.048, 5.69, 14.407], [7.559, 0.49, 18.311], [8.459, 9.311, 15.564], [10.326, 9.678, 15.31], [2.742, 2.887, 14.414], [4.773, 1.958, 11.666], [1.255, 7.319, 20.009], [10.344, 0.983, 13.428]]}, "notes_on_the_results": {"known_limit": "Where our DFT code holds a lanthanide's 4f shell in the core, it uses pslibrary's PAW files with an added f projector. That projector was set by agreement with VASP, so a repeat in VASP isn't wholly independent. "}, "run_times": ["melt and quench of 2 cells with the learned potential PET-MAD, 64 runs (165 atoms): 2,145 to 5,283 s each on 4 vCPUs (AMD EPYC, Intel Xeon).", "r²SCAN relaxation in our DFT code, 126 runs (165 atoms): 118 to 1,327 s each on 16 vCPUs (AMD EPYC, Intel Xeon).", "HSE06 single point in our DFT code, 4 runs (165 atoms): 868 to 1,175 s each on 16 vCPUs (AMD EPYC, Intel Xeon)."]}